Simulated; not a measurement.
{"formula": "Al5C3N", "space_group": "P6_3/mmc", "property": "band gap under pressure", "method": {"name": "r²SCAN, from cells of slightly less and more volume with the shape and atoms relaxed, at 0 K", "program": "dft", "known_error": "In our tests of r²SCAN on nine mostly stiff crystals without moments, the gap's dE/d ln V was on average 1.0 eV from the measured one and its dE/dP 7 meV per GPa, though a soft crystal's error per GPa can be many times that."}, "notes": ["The remaining notes are on the crystal's structure and ground state.", "A measured crystal that otherwise matches it is reported with a distortion to a lower symmetry, which the calculated one lacks.", "The gap in r²SCAN is typically 20 to 30% too narrow, by our tests."], "caution": "Some of these results are doubtful; see the notes after them.", "values": {"gap_slope_with_pressure_meV_per_GPa": 0.2, "gap_slope_with_log_volume_eV": -0.04, "least_direct_gap_slope_with_log_volume_eV": 0.11, "hydrostatic_bulk_modulus_GPa": 180}, "structure": {"cell": {"a": 3.328, "c": 20.805}, "sites": [["Al", "2c", "1/3", "2/3", 0.25], ["Al", "4e", 0, 0, 0.1541], ["Al", "4f", "1/3", "2/3", 0.0479], ["C", "2a", 0, 0, 0], ["C", "4f", "1/3", "2/3", 0.1401], ["N", "2b", 0, 0, 0.25]], "relaxed_in": "r²SCAN", "starting_structure": "a calculated one from the Alexandria database"}, "ground_state": {"method": "r²SCAN", "program": "dft", "energy_above_hull_meV_per_atom": 47, "band_gap_eV": 1.84, "magnetic_order": "none"}, "notes_on_the_results": {"notes": ["With 2% less and more volume (steps of 0.02 in ln V), and the shape and atoms relaxed, the pressure changes by +3.74 and −3.46 GPa, which is a bulk modulus of 180 GPa. Each 1% of volume changes a by 0.31% and c by 0.38%.", "The r²SCAN gap changes by 0 meV when squeezed and by −1 meV when stretched, so dE/d ln V is −0.04 eV and dE/dP is 0.2 meV per GPa.", "The least direct gap changes by −3 meV when squeezed and by +1 meV when stretched, so its dE/d ln V is 0.11 eV and its dE/dP is −0.6 meV per GPa. The two sides differ, so that slope is rough.", "A slope of under 1 eV in the volume is within the method's error, so even its sign is unsure."]}, "run_times": {"this_property": ["r²SCAN relaxation in a fixed cell, 5 runs (18 atoms, 242 k-points): from 7 s (3 steps) to 12 s (5 steps) on 16 vCPUs (AMD EPYC), summing to 48 s.", "r²SCAN single point with band energies, 3 runs (18 atoms, 98 k-points, bands at 31 k-points): 9 to 10 s each on 4 vCPUs (AMD EPYC), summing to 29 s.", "Together these used 15 vCPU-minutes."]}}